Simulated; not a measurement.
{"step": "Si• + H₂O → Si–OH + H", "site": "a dangling bond on Si, backed by three Si (a model of the Pb1 centre)", "place": "1.1 Å into the Si from interface 2, Si(001) under SiO₂", "stack": "SiO₂ on Si(001) (model 2)", "series": ["a molecule that passivates one dangling bond and frees an H atom (at H139, a dangling bond on Si, backed by three Si (a model of the Pb1 centre)) in a stack of SiO₂ on Si(001) (model 2), by the molecule", "the step X• + H₂O → X–OH + H (X is the site's own atom), at the dangling bonds in a stack of SiO₂ on Si(001) (model 2)"], "model": "The clean cell has 257 atoms and is 12.2 × 12.2 Å in the plane. It repeats 18 Å of Si and 12 Å of amorphous SiO₂, with no vacuum. In the plane the Si has r²SCAN's lattice constant (a = 5.444 Å). The film is one small, fully bonded network of about 2.2 g/cm³, which stands in for the glass. The channel's atoms with one, two and three bonds to O number 5, 4 and 3 at interface 1, and 3, 4 and 5 at interface 2. The cell is one of 48 networks that were annealed by switching bonds under a model of springs, with six H atoms on chosen sorts of site. The learned potential PET-MAD relaxed the lowest, and r²SCAN chose among eight for a low energy, a clean gap, a small field in the channel and a usual density. The cell was aged until 47 anneals and pushes with PET-MAD proposed nothing that r²SCAN put 0.01 eV lower. r²SCAN then relaxed its atoms and its period. A real interface has many local structures, and this is only one.", "method": "Plane-wave PAW DFT in our DFT code, with waves that fade out about a cutoff of 510 eV and end at 561, the one k-point (¼, ¼, ¼) and 0.01 eV of Gaussian smearing. A model of springs sketched routes for this step, with its possible partners and the sides from which they meet. A learned potential followed those, and proposed 4 routes. The meta-GGA r²SCAN took a single point at each one's top, and relaxed the ends of each, with all atoms free in a fixed lattice. It ran a climbing-image nudged elastic band of five inner images on 2 of them, and the one with about the lowest top is given, with a preference for the named bonds and for low ends. The screened hybrid HSE06 then relaxed that route's ends and band again. The values in the double range-separated hybrid HISS and the long-range corrected hybrid LC-ωPBE are single points on HSE06's structures. The values in r²SCAN+rVV10 and the GGA RPBE are single points on r²SCAN's structures. The periodic images of each stage's fitted dipole are removed by this study's own model of layered dielectrics. Every functional's start, top and end were solved with a search for lower electronic states. This is one step at one site of one model, and another mechanism can be lower. The energies have no vibrations, tunnelling or temperature.", "known_errors": "Against 10 measured activation energies of H₂'s reaction with dangling bonds and of the H's loss, with zero-point terms, HSE06 was 0.35 eV off on average (16% of their size). That missed our marks, but beat predicting no change between like cases. The others' mean misses were: HISS 0.36 eV (17%), r²SCAN 0.39 eV (18%). At the Si and Ge of a channel, its barriers counted from H₂ in the gas were on average 0.33 eV too low (21%), and its energies to free an H atom 0.48 eV too high (18%). Some of the measured barriers count from H₂ dissolved in the oxide, which could move that first error by 0.1 eV (6%) either way. Those are all in Si, SiGe, SiC or SiO₂, and no other material's, passivant's or step's energy was checked. In 162 cases drawn at random, a wider search from another seed found a top over 0.1 eV lower in r²SCAN for 11, by up to 1.05 eV (65% of its barrier). In 124 cases, VASP's r²SCAN barrier on the same structures differed by 0.01 eV on average (0.9%). A site alone was relaxed once from the clean stack's structure, with no search for lower forms. ", "notes": ["In HSE06 and r²SCAN the H that is given off ends bonded to Si169, and not as a free atom."], "conventions": "The reaction energy is the end's less the start's. Each is this route's own local minimum, with the reactants or the products side by side, and their lowest form can lie well under it. Atoms keep their numbers in the clean stack, but for added ones and the site's own H, which follow those, and z runs across the layers. Each near atom is given in one periodic image, so a bond may cross the cell's edge. An IAO charge is an atom's charge in our DFT code's intrinsic atomic orbitals.", "bonds_in_HSE06": {"broken": ["O258–H260"], "formed": ["Si10–O258", "Si169–H260"]}, "barrier_eV": {"HSE06": 0.89, "HISS": 1.08, "LC-ωPBE": 1.16, "r²SCAN": 0.83, "r²SCAN+rVV10": 0.83, "RPBE": 0.67}, "reverse_barrier_eV": {"HSE06": 0.72, "HISS": 0.89, "LC-ωPBE": 0.94, "r²SCAN": 0.72, "r²SCAN+rVV10": 0.7, "RPBE": 0.56}, "reaction_energy_eV": {"HSE06": 0.17, "HISS": 0.19, "LC-ωPBE": 0.22, "r²SCAN": 0.11, "r²SCAN+rVV10": 0.12, "RPBE": 0.1}, "eV over the neutral dangling bond alone and H₂O in the gas": {"start": {"HSE06": 0.25, "HISS": 0.2, "LC-ωPBE": 0.22, "r²SCAN": 0.0, "r²SCAN+rVV10": -0.21, "RPBE": 0.66}, "top": {"HSE06": 1.14, "HISS": 1.28, "LC-ωPBE": 1.38, "r²SCAN": 0.83, "r²SCAN+rVV10": 0.62, "RPBE": 1.33}, "end": {"HSE06": 0.42, "HISS": 0.39, "LC-ωPBE": 0.44, "r²SCAN": 0.11, "r²SCAN+rVV10": -0.09, "RPBE": 0.77}}, "agreement_of_the_functionals": {"spread_of_the_barrier": "0.49 eV, or 55% of HSE06's barrier", "all_give_the_reaction_energy_one_sign": true}, "paths": {"HSE06": {"distance_along_it_angstrom": [0.0, 0.8, 1.43, 2.23, 3.01, 4.14, 4.4], "uncorrected_energy_eV": [0.0, 0.03, 0.08, 0.31, 0.89, 0.18, 0.17], "lengths_angstrom": {"Si10–O258": [2.9, 2.74, 2.57, 2.25, 1.77, 1.67, 1.67], "Si169–H260": [3.74, 3.19, 2.84, 2.64, 1.96, 1.54, 1.54], "O258–H260": [0.96, 0.96, 0.96, 0.97, 1.28, 2.51, 2.59]}}, "r²SCAN": {"distance_along_it_angstrom": [0.0, 0.85, 1.41, 2.23, 3.01, 3.73, 4.41], "uncorrected_energy_eV": [0.0, 0.04, 0.09, 0.3, 0.83, 0.18, 0.11], "lengths_angstrom": {"Si10–O258": [2.95, 2.75, 2.6, 2.3, 1.78, 1.67, 1.67], "Si169–H260": [3.75, 3.2, 2.86, 2.62, 1.97, 1.55, 1.55], "O258–H260": [0.96, 0.96, 0.96, 0.97, 1.28, 2.17, 2.52]}}}, "hydrogen's_vibrations_in_r²SCAN": {"moving_atoms_with_all_others_held": ["H260"], "harmonic_modes_per_cm": {"start": [347, 1125, 3680], "top": ["1286i", 792, 1043], "end": [499, 636, 1784]}, "zero_point_energy_to_add_eV": {"barrier": {"H": -0.206, "D": -0.145}, "reverse_barrier": {"H": -0.067, "D": -0.047}, "reaction_energy": {"H": -0.138, "D": -0.098}}}, "rates": {"about": "Estimates as (kT/h) exp(−barrier/kT), with any zero-point term above, and with no entropy or tunnelling. They are for atoms that already lie as at that end, so the supply of a reactant isn't in them. A barrier under 0.15 eV has none, nor has a path with no top between its ends, or an end that is held or that lies over a dip. The isotope ratio is from the harmonic partition functions of the modes above. An error of 0.1 eV is a factor of 18 at 125 °C, and of 6 at 400 °C.", "forward at 125 °C": {"log10_per_second": {"HSE06": 4.3, "HISS": 1.9, "LC-ωPBE": 0.8, "r²SCAN": 5.0, "r²SCAN+rVV10": 5.0, "RPBE": 7.0}, "spread_in_decades": 6.2, "rate_over_that_with_D_for_every_moving_H": 6.4}, "forward at 400 °C": {"log10_per_second": {"HSE06": 8.0, "HISS": 6.6, "LC-ωPBE": 6.0, "r²SCAN": 8.5, "r²SCAN+rVV10": 8.5, "RPBE": 9.7}, "spread_in_decades": 3.7, "rate_over_that_with_D_for_every_moving_H": 3.1}, "reverse at 125 °C": {"log10_per_second": {"HSE06": 4.7, "HISS": 2.5, "LC-ωPBE": 1.9, "r²SCAN": 4.7, "r²SCAN+rVV10": 4.9, "RPBE": 6.7}, "spread_in_decades": 4.8, "rate_over_that_with_D_for_every_moving_H": 2.0}, "reverse at 400 °C": {"log10_per_second": {"HSE06": 8.3, "HISS": 7.0, "LC-ωPBE": 6.6, "r²SCAN": 8.3, "r²SCAN+rVV10": 8.4, "RPBE": 9.5}, "spread_in_decades": 2.9, "rate_over_that_with_D_for_every_moving_H": 1.7}}, "electrons_in_HSE06": {"gap of Si, eV": 1.13, "start": {"iao_charges": {"O258": -0.76, "H259": 0.38, "H260": 0.39, "Si10": -0.07}, "hirshfeld_spins": {"Si10": 0.55}, "localised orbitals over the valence edge of Si": [{"eV": 0.08, "spin": "up", "filling": 1.0, "largest_shares": {"Si10": 0.39, "Si29": 0.06}}]}, "top": {"iao_charges": {"O258": -0.67, "H259": 0.42, "H260": 0.18, "Si10": 0.36}, "hirshfeld_spins": {"H260": 0.13, "Si169": 0.11, "O258": 0.1, "Si19": 0.08}, "localised orbitals over the valence edge of Si": [{"eV": 0.91, "spin": "up", "filling": 1.0, "largest_shares": {"H260": 0.16, "Si19": 0.1, "Si169": 0.07, "Si8": 0.07}}]}, "end": {"iao_charges": {"O258": -0.81, "H259": 0.4, "H260": -0.06, "Si10": 0.48}, "hirshfeld_spins": {"Si8": 0.19, "Si19": 0.12, "H260": 0.12, "Si169": 0.11}, "localised orbitals over the valence edge of Si": [{"eV": 0.3, "spin": "up", "filling": 1.0, "largest_shares": {"Si8": 0.15, "Si19": 0.13, "H260": 0.12, "Si169": 0.09}}]}}, "ends_in_HSE06": {"start": [{"atom": "O258", "bonds_angstrom": {"H260": 0.96, "H259": 0.965}, "bond_angles_degrees": [101.9]}, {"atom": "H259", "bonds_angstrom": {"O258": 0.965}}, {"atom": "H260", "bonds_angstrom": {"O258": 0.96}}, {"atom": "Si10", "bonds_angstrom": {"Si11": 2.319, "Si20": 2.339, "Si6": 2.378}, "bond_angles_degrees": [105.8, 111.6, 118.0]}], "end": [{"atom": "O258", "bonds_angstrom": {"H259": 0.963, "Si10": 1.665}, "bond_angles_degrees": [115.6]}, {"atom": "H259", "bonds_angstrom": {"O258": 0.963}}, {"atom": "H260", "bonds_angstrom": {"Si169": 1.542}}, {"atom": "Si10", "bonds_angstrom": {"O258": 1.665, "Si20": 2.341, "Si11": 2.35, "Si6": 2.451}, "bond_angles_degrees": [100.6, 105.2, 105.4, 112.4, 113.2, 119.2]}]}, "near_atoms_in_HSE06_angstrom": {"start": {"H260": [1.57, -0.12, -1.15], "O258": [1.04, -0.6, -0.51], "H259": [1.71, -0.97, 0.08], "Si169": [-1.11, 1.67, 0.75], "Si10": [-1.01, -2.3, 0.64], "Si20": [-1.04, -0.34, 1.91], "O181": [2.26, 1.57, 0.75], "O178": [-2.14, -0.11, -1.68], "Si8": [1.08, 2.63, 0.34], "O232": [-0.13, 1.31, -2.58], "Si159": [-2.73, 1.19, -0.84], "Si125": [-1.02, -0.02, -2.86], "Si12": [2.67, 0.64, 2.02], "O217": [-0.14, -1.4, -2.98], "O212": [3.1, -0.84, 1.41], "O199": [1.35, 2.95, -1.24], "Si124": [0.94, 2.5, -2.75], "O193": [2.47, -1.6, -2.61], "Si174": [1.1, -2.46, -2.84], "O185": [0.95, -3.55, -1.63], "Si6": [-3.07, -3.07, -0.26], "Si11": [-0.02, -3.91, 1.98], "O228": [2.17, 1.85, -3.56], "Si14": [3.67, -2.3, 1.94], "O257": [4.45, 0.13, -2.14], "Si172": [3.79, -0.9, -3.21]}, "top, those over 0.1 Å from the start": {"H260": [0.0, 0.0, 0.0], "O258": [0.29, -1.22, -0.28], "H259": [1.23, -1.34, -0.07], "Si169": [-1.03, 1.51, 0.69], "Si10": [-0.85, -2.15, 0.69], "Si20": [-1.14, -0.31, 2.11], "O181": [2.23, 1.49, 0.66], "O193": [2.43, -1.59, -2.51], "Si6": [-2.92, -2.99, -0.31]}, "end, those over 0.1 Å from the start": {"H260": [-0.1, 1.01, -0.27], "O258": [0.37, -1.54, -0.42], "H259": [1.22, -1.3, -0.02], "Si169": [-1.15, 1.54, 0.73], "Si10": [-0.78, -2.16, 0.61], "Si20": [-1.08, -0.35, 2.06], "O181": [2.19, 1.51, 0.69], "Si159": [-2.81, 1.12, -0.84], "O193": [2.4, -1.61, -2.49], "O185": [0.88, -3.71, -1.79], "Si6": [-2.89, -2.98, -0.32], "Si172": [3.7, -0.92, -3.15]}}, "other_routes_in_r²SCAN": ["Its top lies 0.20 eV over the given one's.", "Its end relaxed to quite another structure."], "run_times": ["r²SCAN relaxation in our DFT code (257 atoms): 65 s on 16 vCPUs (AMD EPYC).", "r²SCAN single point with a search for lower states in our DFT code, 5 runs (256 to 259 atoms): 113 to 403 s each on 16 vCPUs (AMD EPYC, Intel Xeon).", "sketches of the reaction's routes from a model of springs: 5 s on 2 vCPUs (AMD EPYC).", "searches for saddles and their ends with a learned potential, and not DFT (259 atoms): 54 s on one shared H100.", "r²SCAN single point in our DFT code, 4 runs (259 atoms): 77 to 144 s each on 16 vCPUs (AMD EPYC, AMD EPYC 9755, Intel Xeon).", "r²SCAN relaxation of a reaction's end in our DFT code, 9 runs (256 to 259 atoms): 123 to 1,162 s each on 16 vCPUs (AMD EPYC, AMD EPYC 9755, Intel Xeon, Intel Xeon 6975P-C).", "r²SCAN elastic band in our DFT code, 2 runs (259 atoms): 1,396 to 1,458 s each on 32 vCPUs (AMD EPYC).", "HSE06 relaxation in our DFT code (257 atoms): 22 s on one H200.", "HSE06 single point with a search for lower states in our DFT code, 2 runs (256 to 257 atoms): 32 to 37 s each on one H200.", "HSE06 relaxation of a reaction's end in our DFT code, 2 runs (259 atoms): 751 to 931 s each on 16 vCPUs (AMD EPYC).", "HSE06 elastic band in our DFT code (259 atoms): 5,392 s on 32 vCPUs (AMD EPYC).", "HSE06 single point with a search for lower states in our DFT code, 3 runs (259 atoms): 37 to 39 s each on one H100.", "HSE06 relaxation of a reaction's end in our DFT code (256 atoms): 26 s on one H200.", "HISS single point with a search for lower states in our DFT code, 3 runs (259 atoms): 48 to 50 s each on one H100.", "HISS single point with a search for lower states in our DFT code, 2 runs (256 to 257 atoms): 46 to 53 s each on one H200.", "RPBE single point with a search for lower states in our DFT code, 5 runs (256 to 259 atoms): 91 to 151 s each on 16 vCPUs (AMD EPYC).", "r²SCAN+rVV10 single point with a search for lower states in our DFT code, 5 runs (256 to 259 atoms): 157 to 502 s each on 16 vCPUs (AMD EPYC, Intel Xeon).", "LC-ωPBE single point with a search for lower states in our DFT code, 3 runs (259 atoms): 90 to 105 s each on one H100.", "LC-ωPBE single point with a search for lower states in our DFT code, 2 runs (256 to 257 atoms): 88 to 101 s each on one H200.", "r²SCAN displacements of hydrogen in our DFT code, 3 runs (259 atoms): 320 to 717 s each on 16 vCPUs (AMD EPYC, Intel Xeon)."]}